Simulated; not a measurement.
{"formula": "Cs3La2CeSe6", "space_group": "C2/m", "property": "magnetic ground state among collinear orders", "method": {"name": "r²SCAN+rVV10", "program": "dft", "known_error": "On compounds of Ce, Yb and the actinides in our tests, it told rightly whether a magnet has a net moment or is an antiferromagnet in 29 of 41, and gave moments to 30 of 43 that have no magnetic order. Its competing phases and elements may have used any of our builds. Put on one zero, their energies agreed within 0.13 meV per atom in nine of ten, but about one magnetic run in fifty ended in another state."}, "notes": ["The moments are spins alone, and a site's is that within a sphere whose radius is about 0.4 of its atom's shortest bond.", "r²SCAN leaves the 4f electron of trivalent Ce at the Fermi level, which can make an insulator a metal. A partly filled 4f shell has several states in r²SCAN, and a calculation can end in one that is up to 0.1 eV per atom above the lowest.", "The moment on Ce is the spin alone, without the orbital moment, which opposes the spin and is usually larger."], "caution": "Some of these results are doubtful; see the notes after them.", "structure": {"cell": {"a": 7.688, "b": 13.317, "c": 8.702, "beta": 107.13}, "sites": [["Cs", "2a", 0, 0, 0], ["Cs", "4g", 0, 0.3328, 0], ["La", "4h", 0, 0.1666, 0.5], ["Ce", "2d", 0, 0.5, 0.5], ["Se", "4i", 0.2336, 0, 0.6928], ["Se", "8j", 0.2295, 0.3346, 0.6926]], "relaxed_in": "r²SCAN+rVV10", "starting_structure": "a calculated one from the Alexandria database"}, "values": {"magnetic_order": "ferromagnetic", "kind_of_order_is_decided_in_this_method": false, "net_moment_μB_per_formula_unit": 1.0, "magnetisation_T": 0.027, "site_moments_μB": {"Ce": 1.02}, "list_of_orders": [{"order": "spins opposed in none of the Ce–Ce pairs at 7.69 Å and all at 8.70 Å", "energy_meV_per_magnetic_atom": 0.0}, {"order": "parallel spins", "energy_meV_per_magnetic_atom": 0}, {"order": "spins opposed in 2/3 of the Ce–Ce pairs at 7.69 Å and none at 8.70 Å", "energy_meV_per_magnetic_atom": 0.1}, {"order": "spins opposed in 2/3 of the Ce–Ce pairs at 7.69 Å and all at 8.70 Å", "energy_meV_per_magnetic_atom": 0.1}]}, "ground_state": {"method": "r²SCAN+rVV10", "program": "dft", "energy_above_hull_meV_per_atom": 0}, "notes_on_the_results": {"notes": ["By their coarse meshes of k-points, the list's energies can be several meV off.", "The magnetic order is undecided, since the lowest states are too close to rank with confidence. One of them has opposed spins and no net moment, and the values are for another. The spins lie 7.7 Å or more apart and hardly couple, so they would be paramagnetic at all but the lowest temperatures.", "This is the lowest state found from seven collinear starts. The list's distances and energies, per Ce, are from rougher runs with fewer k-points, on the structure relaxed from parallel spins. With the full k-points, and relaxed only where that promised a gain, the best other state lies within 0.1 meV per Ce of it. The list leaves out the state without moments, which lies at +685.", "Beside the open 4f shell of trivalent Ce, the gap in r²SCAN+rVV10 usually opens at the 4f levels, and one of this size was typically a third of HSE06's in our tests."]}}